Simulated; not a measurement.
{"formula": "Mg2Pd3Pt4", "space_group": "C2/m", "property": "orbital make-up of the electronic states", "method": {"name": "r²SCAN, with Löwdin's projections of the states", "program": "our DFT code", "known_error": "In our tests on 61 crystals, our DFT code and VASP agreed within 0.05 eV on a centre and 1 point on a share nine times in ten, but another choice of orbitals often changes a share by 10 to 60% of itself, and typically moves a centre by 0.1 eV, or by 0.3 for an early metal's d and 0.7 for a metal's p."}, "notes": ["Our DFT code projects the states on free atoms' orbitals, made orthogonal by Löwdin's method, and our own script averages over energy, so counts and shares are approximate.", "A shell's centre is the mean energy of the middle 80% of its filled states, over all its element's atoms, and its marks are the means around their 10% and 90% points. Its count includes its share of the bonds, so a formally empty shell has one too.", "Energies are from the Fermi level, and states are counted down to −12 eV. A shell may have gaps between its marks, so its centre is a mean and needn't be a level. Weight in a distant band can pull a mark far out, and the centre too.", "Densities of states are of both spins, and are converged to about 5%, except beside narrow peaks and in dips. Those at the Fermi level are averaged over about 0.1 eV, so beside a steep edge they take in its tail.", "The rest of the states lies in shells that aren't named, such as most elements' outer s, or in no orbital, as between the atoms. Most metals' empty p shells aren't projected on, so their neighbours' counts and shares take in part of that weight.", "These states are calculated without spin–orbit coupling, which would split Pt 5d."], "structure": {"cell": {"a": 8.832, "b": 3.948, "c": 8.329, "beta": 109.25}, "sites": [["Mg", "4i", 0.3361, 0, 0.7795], ["Pd", "2a", 0, 0, 0], ["Pd", "4i", 0.3334, 0, 0.4473], ["Pt", "4i", 0.0048, 0, 0.6681], ["Pt", "4i", 0.3322, 0, 0.1104]], "relaxed_in": "r²SCAN", "starting_structure": "a calculated one from the Alexandria database"}, "values": {"filled_shells": {"Pd 4d": {"electrons_per_atom": 9.4, "centre_eV": -2.74, "lower_mark_eV": -4.9, "upper_mark_eV": -0.7}, "Pt 5d": {"electrons_per_atom": 9.1, "centre_eV": -2.98, "lower_mark_eV": -5.1, "upper_mark_eV": -0.7}}, "states_at_the_fermi_level_per_eV_per_atom": 0.7, "mean_states_per_eV_per_atom_in_ranges_from_the_fermi_level": {"−1.5 to 0 eV": 1.22, "−0.3 to 0 eV": 0.98, "0 to 0.3 eV": 0.58, "0 to 1.5 eV": 0.37}, "shares_at_the_fermi_level_percent": {"Pt 5d": 49, "Pd 4d": 36, "the rest": 15}, "states_at_the_fermi_level_per_eV_per_atom_of_its_element": {"Pd 4d": 0.75, "Pt 5d": 0.77}}, "ground_state": {"method": "r²SCAN", "program": "our DFT code", "energy_above_hull_meV_per_atom": 34, "magnetic_order": "none"}, "notes_on_the_results": {"notes": ["Within 1.5 eV of the Fermi level the density of states, per eV and atom and averaged over about 0.1 eV, is highest (1.59) at the lower end of that range. Within 1.5 eV of the Fermi level it is lowest (0.25) at +0.85 eV."]}, "run_times": {"this_property": ["Our DFT code, r²SCAN single point with density of states (9 atoms, 10×10×10 k-mesh, 19×19×19 k-mesh for the density of states): 99 s on 16 vCPUs (AMD EPYC)."]}}